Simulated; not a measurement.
{"formula": "ErMnO3", "space_group": "P6_3cm", "property": "magnetic ordering temperature, exchange couplings and magnons", "method": {"name": "r²SCAN+U (U = 1.7 eV on Mn) fit to collinear orders' energies, with a classical Monte Carlo", "program": "Our DFT code and UppASD 6.0.2", "known_error": "On oxides and fluorides with a U it was mostly too low, and came within a quarter of the measured ordering temperature for 7 of 9 in our first test but only 1 of 11 in a second, where it gave 0.1 to 2 times the measured one, and it was far too high for a ferromagnetic iodide."}, "notes": ["These values belong to the calculated collinear order, which may well not be the real one, and another order would have others.", "The couplings are from the energies of collinear orders, with the relaxed crystal held. 15 runs were made, in cells of up to 60 atoms. The k-meshes have 16 to 32 points.", "The model leaves out anisotropy, which can hold a collinear order against a small gain.", "The Curie–Weiss temperature is much rougher than an ordering temperature, and can have the wrong sign where couplings compete.", "A coupling's neighbours are the number of such pairs that an atom of its first site has, on average.", "With the same couplings, quantum spins S would have mean-field and Curie–Weiss temperatures (S + 1)/S times as large as these classical ones.", "With a U the couplings and magnons may still be too strong. Classical spins order too low, which can hide that in the temperature.", "The remaining notes are on the crystal's structure and ground state.", "Er is calculated as trivalent, with its 4f electrons held in the core, so their moment and levels are left out. Its PAW file is pslibrary's, regenerated with an added f projector that was set by agreement with VASP.", "In our tests on oxides, the gap in r²SCAN with a U missed measured ones by 0.5 eV on average, and was about as often too wide as too narrow.", "r²SCAN+U can choose the wrong magnetic order, or give one to a crystal that really has none."], "caution": "Some of these results are doubtful; see the notes after them.", "structure": {"cell": {"a": 6.076, "c": 11.388}, "sites": [["Er", "2a", 0, 0, 0], ["Er", "4b", "1/3", "2/3", 0.0454], ["Mn", "6c", 0.3336, 0, 0.2758], ["O", "2a", 0, 0, 0.3007], ["O", "4b", "1/3", "2/3", 0.2547], ["O", "6c", 0.3051, 0, 0.1117], ["O", "6c", 0.361, 0, 0.4397]], "relaxed_in": "r²SCAN+U (U = 1.7 eV on Mn)", "starting_structure": "a measured one from the Crystallography Open Database"}, "values": {"curie_temperature_without_4f_moments_K": null, "mean_field_temperature_without_4f_moments_K": null, "curie_weiss_temperature_without_4f_moments_K": -137, "model_keeps_the_order": false, "magnon_bandwidth_meV": null, "mean_spins_with_what_they_induce_μB": {"Mn": 4.0}, "chief_couplings": [{"pair": "Mn–Mn", "distance_Å": 3.51, "neighbours": 4, "spins": "67% opposed", "J_meV": -7.15}, {"pair": "Mn–Mn", "distance_Å": 3.51, "neighbours": 2, "spins": "67% opposed", "J_meV": -6.94}, {"pair": "Mn–Mn", "distance_Å": 6.04, "neighbours": 2, "spins": "parallel", "J_meV": 0.35}, {"pair": "Mn–Mn", "distance_Å": 6.08, "neighbours": 4, "spins": "parallel", "J_meV": 1.18}, {"pair": "Mn–Mn", "distance_Å": 7.01, "neighbours": 2, "spins": "67% opposed", "J_meV": 0.77}]}, "measured": ["The measured magnetic order of its Mn atoms is antiferromagnetic, at 20 K, by optical second-harmonic generation, on a single crystal, with neighbouring moments at 120° to one another (Giraldo et al., Nature Communications, 2021).", "The measured magnetic order is ferrimagnetic, with both Er and Mn moments ordered, down to 30 mK, by neutron diffraction and magnetometry, on a single crystal (Meier et al., arXiv:1208.1316, 2012). The calculation holds the 4f electrons of Er in the core, and so leaves out their moments.", "The measured Néel temperature of its Mn atoms is about 80 K, by neutron diffraction, on a powder (Park et al., Applied Physics A, 2002).", "A real order can be non-collinear, or repeat over a longer distance than any of the few arrangements that are calculated."], "ground_state": {"method": "r²SCAN+U", "program": "our DFT code", "energy_above_hull_meV_per_atom": 0, "magnetic_order_without_4f_moments": "ferrimagnetic", "kind_of_order_is_decided_in_this_method": false}, "notes_on_the_results": {"notes": ["They are fitted to E = −Σ J e·e over pairs of unit vectors, so a positive J favours parallel spins. There are 9 couplings, out to 7.0 Å, which take in those of longer bonds. Of the couplings, 4 are too small to tell from none, and taken as none. The fit has no separate term for one bond within that reach, at 7.02 Å, so its coupling is either missing or taken in by others. The fit misses the energies by 0.37 meV per spin, where those energies span 28 meV per spin. With only 7 of the couplings it misses by 0.69, so the others may be standing in for something else, and the results are rough. The 4f spins of Er are left out, since those electrons are held in the core. So these results are for the other spins alone. In the real crystal the 4f spins couple to those, which can change the order, its temperature and its magnons, most where the other spins' own couplings are weak.", "All of one atom's couplings add up to: Mn +19.1 meV. In such a sum each counts as positive where it favours this order. In the model, parallel spins lie 27 meV per spin above this order, with the structure held.", "Cooled in UppASD, the model ends in a spiral or canted state, 3.4 meV per spin below this order. That gain is 26.4% of the cooled state's energy. In that state the Mn–Mn pairs at 3.51 Å that are parallel in this order have a mean cosine of −0.50, and the Mn–Mn pairs at 3.51 Å that are opposed in this order have a mean cosine of −0.50.", "In a classical Monte Carlo (UppASD) the cooled state orders at 45 K, against 100 K in mean field. Since that state isn't the collinear order that was calculated, neither of its temperatures is given as a value. In one direction its order has next to no stiffness, since its layers or chains are hardly coupled or since couplings cancel, and a lone layer or chain of such spins never quite orders. So the Monte Carlo's figure is only an estimate: the temperature at which the order spreads across the finite sample that was simulated, or across one of its layers. Whether and where the real crystal orders would depend on its anisotropy and on quantum fluctuations, which are left out. In a ferrimagnet the Curie–Weiss temperature describes only the susceptibility far above the transition, and says little about the transition itself.", "The remaining notes are on the crystal's structure and ground state.", "The magnetic order is undecided, since the lowest states are too close to rank with confidence.", "The gap depends on the order: in r²SCAN+U and on the same k-points, another state, with opposed spins and no net moment, has a gap that is 0.06 eV wider."]}, "run_times": {"this_property": ["Our DFT code, r²SCAN+U single point, 2 runs (30 atoms, 32 k-points, spin-polarised): 38 to 48 s each on 4 vCPUs (AMD EPYC).", "Our DFT code, r²SCAN+U single point, 13 runs (spin-polarised): from 15 s (30 atoms, 32 k-points) to 64 s (60 atoms, 16 k-points) on 16 vCPUs, summing to 9.6 min.", "UppASD, classical Heisenberg Monte Carlo temperature scan with the model's ground state (6 spins and 42 couplings per cell, supercells of some thousands of spins): 61 s on 16 vCPUs (AMD EPYC).", "Together these used 2.9 vCPU-hours."]}}